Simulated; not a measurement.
{"formula": "ZrS3", "space_group": "Cmcm", "property": "surface energy and band edges", "of": {"face": "(1 7 0)", "termination": "S, with S at 0.94 Å, Zr at 1.87 Å, S at 2.32 Å, S at 3.26 Å, S at 3.53 Å, S at 3.83 Å, Zr at 4.19 Å, S at 4.65 Å and Zr at 5.50 Å beneath it as cut"}, "method": {"name": "r²SCAN+rVV10 on a slab, with HSE06 for the band edges that are marked so", "program": "dft", "known_error": "In our tests on ten faces, ionisation energies were on average 0.4 eV off in HSE06 and 0.8 in r²SCAN, and up to 1.1 and 1.7 too low (MgO), and seven faces' affinities 0.3 and 0.4 eV off on average, and up to 0.9 and 1.2; the surface energy is untested."}, "notes": ["Layers, chains or molecules can stay where the learned potential left them, with forces under the limit, so the outer atoms' moves are unsure.", "The cut isn't flat, but goes round some atoms.", "The cut breaks 2.7 Zr–S (2.72 Å) bonds per nm², for the two new faces together.", "The slab is bare and stoichiometric. A learned potential (PET-OMat) chose its cut and starting positions, from which r²SCAN+rVV10 relaxed it, with its middle held. A reconstruction may have been missed.", "The remaining notes are on the crystal's structure and ground state.", "The gap in r²SCAN+rVV10 is typically 20 to 30% too narrow, by our tests."], "caution": "The crystal's structure or ground state is in some doubt; see the notes after the results.", "values": {"surface_energy_J_per_m2": 0.32, "ionisation_energy_eV": 6.01, "electron_affinity_eV": 4.75, "ionisation_energy_hse06_eV": 6.35, "electron_affinity_hse06_eV": 4.53, "gap_at_face_eV": 1.26, "tensile_surface_stress_averaged_over_directions_N_per_m": 0.2, "outer_atoms_move_out_from_slab_middle_A": {"S": -0.27}}, "structure": {"cell": {"a": 5.144, "b": 18.237, "c": 3.637}, "sites": [["Zr", "4c", 0, 0.1742, 0.25], ["S", "4c", 0, 0.7233, 0.25], ["S", "8g", 0.2015, 0.9118, 0.25]], "relaxed_in": "r²SCAN+rVV10", "starting_structure": "a calculated one from the Alexandria database", "slab": {"atoms": 64, "thickness_A": 18.6, "surface_cell": {"a": 3.64, "b": 20.18, "gamma": 90.0}}}, "ground_state": {"method": "r²SCAN+rVV10", "program": "dft", "energy_above_hull_meV_per_atom": 7, "magnetic_order": "none"}, "notes_on_the_results": {"notes": ["Another cut of this face gives 0.29 J/m².", "The remaining notes are on the crystal's structure and ground state.", "The crystal lies 7 meV per atom above another structure of this formula, one from the Materials Project in space group P2_1/m."]}, "run_times": {"this_property": ["The learned potential PET-OMat, first guess at the structure, which DFT may not use (8 atoms): 8 s on 4 vCPUs (Intel Xeon).", "The learned potential PET-OMat, screening and relaxations of candidate slabs, 3 runs (at most 128 atoms): from 41 s (1 face) to 2.5 min (13 faces) on 16 vCPUs, summing to 4.9 min.", "r²SCAN+rVV10 relaxation in a fixed cell, 10 runs (cell with vacuum): from 7 s (16 atoms, 20 k-points, 4 steps) to 51 s (64 atoms, 5 k-points, 6 steps) on 16 vCPUs, summing to 3.8 min.", "r²SCAN+rVV10 single point, 8 runs: from 5 s (8 atoms, 66 k-points) to 34 s (24 atoms, 8 k-points, cell with vacuum) on 4 vCPUs (Intel Xeon), summing to 2.1 min.", "r²SCAN+rVV10 single point, 10 runs (cell with vacuum): from 6 s (24 atoms, 12 k-points) to 44 s (64 atoms, 6 k-points) on 16 vCPUs, summing to 2.8 min.", "r²SCAN+rVV10 single point with band energies, 5 runs (cell with vacuum): from 16 s (24 atoms, 24 k-points, bands at 33 k-points) to 58 s (64 atoms, 6 k-points, bands at 15 k-points) on 16 vCPUs (Intel Xeon), summing to 3.5 min.", "r²SCAN+rVV10 single point with band energies, 2 runs (8 atoms, bands at 1 k-point): 5 s (48 k-points) and 6 s (96 k-points) on 4 vCPUs (Intel Xeon).", "HSE06 single point with band energies (8 atoms, 96 k-points, bands at 1 k-point): 18 s on 16 vCPUs (AMD EPYC).", "HSE06 single point, 5 runs (cell with vacuum): from 25 s (16 atoms, 12 k-points) to 1.7 min (40 atoms, 4 k-points) on 16 vCPUs, summing to 4.7 min.", "Together these used 5.5 vCPU-hours.", "These runs were for 5 cuts of its faces together."]}}